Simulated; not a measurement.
{"formula": "Ba2HfTiS6", "space_group": "R-3m", "property": "vacancy", "of": {"defect": "S vacancy", "charge": 0}, "method": {"name": "r²SCAN supercell, relaxed in a fixed cell", "program": "dft", "known_error": "In 25 pure metals the vacancy's energy was 0.3 eV from the measured one on average and up to 1.1 eV off, and five vacancies other than O's in compounds with a gap were 0.2 to 1.1 eV too low; no alloy or metallic compound was checked, and of magnetic compounds only two oxides, whose O vacancies were 0.3 and 0.9 eV too high."}, "notes": ["Only the neutral defect was calculated, though in a crystal with a gap a charged one may cost less.", "An element's sites are numbered in the order in which the structure lists them.", "The values leave out spin–orbit coupling."], "caution": "The crystal's structure or ground state is in some doubt; see the notes after the results.", "structure": {"cell": {"a": 6.917, "c": 34.956}, "sites": [["Ba", "6c", 0, 0, 0.1266], ["Ba", "6c", 0, 0, 0.2915], ["Hf", "6c", 0, 0, 0.4128], ["Ti", "3a", 0, 0, 0], ["Ti", "3b", 0, 0, 0.5], ["S", "18h", 0.1625, 0.8375, 0.0399], ["S", "18h", 0.1643, 0.8357, 0.4585]], "relaxed_in": "r²SCAN", "starting_structure": "a calculated one from the Alexandria database"}, "values": {"formation_energy_with_its_atom_put_in_its_element_eV": null, "element_as": null, "change_of_net_moment_muB": null}, "ground_state": {"method": "r²SCAN", "program": "dft", "energy_above_hull_meV_per_atom": 36, "magnetic_order": "none"}, "notes_on_the_results": {"notes": ["Its energy isn't settled. Of the 39 atoms over 5.0 Å away, it moves 5 by more than the 0.5 Å that is allowed. The largest such move is S's 0.61 Å, so the supercell may be too small for it, or the crystal unstable. The crystal itself has a lower form, into which the defect lets it relax. With the atom put back, the supercell of 60 atoms relaxes to 13 meV per atom under the crystal, or 0.80 eV in all. There S has moved furthest, by 0.64 Å, and to within 0.1 Å the space group is C2/m. The electrons or holes that it frees crowd the bands of so small a supercell, which can make its energy far too high. In a supercell of 60 atoms that repeats every 12.0 Å, the calculation gave 0.56 eV for the vacancy on S2, against orthorhombic S₈ (space group Fddd). That is after 1.13 eV was taken off, by an estimate, for electrons or holes that crowd the bands. The vacancy is set against the supercell relaxed without it, which lies 0.80 eV under the undistorted crystal. A lone vacancy's energy in this crystal may be very different, so nothing here counts as a value. A learned potential (PET-OMat) finds the crystal itself ready to distort, as DFT does, so DFT started from the undistorted crystal. Other minima weren't looked for, and one may be lower.", "The remaining notes are on the crystal's structure and ground state.", "In r²SCAN, a gap as narrow as this crystal's is often half the real one, or less."]}, "run_times": {"this_property": ["The learned potential PET-OMat, relaxations of a supercell with a vacancy (59 atoms, 2 defect positions): 73 s on 16 vCPUs (AMD EPYC).", "r²SCAN relaxation in a fixed cell, 5 runs (8 k-points): from 63 s (60 atoms, 7 steps) to 3.0 min (59 atoms, spin-polarised, 11 steps) on 16 vCPUs (AMD EPYC), summing to 8.6 min.", "r²SCAN single point, 7 runs: from 27 s (20 atoms, 90 k-points) to 73 s (60 atoms, 30 k-points) on 16 vCPUs (AMD EPYC), summing to 6.0 min.", "r²SCAN single point (20 atoms, 24 k-points): 15 s on 4 vCPUs (AMD EPYC).", "Together these used 4.2 vCPU-hours.", "Its runs, timed or not, include those on the perfect crystal, but not any shared ones behind its element's energy."]}}